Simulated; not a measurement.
{"formula": "Si", "space_group": "Ia-3", "property": "shifts of the vibrations at Γ with pressure", "method": {"name": "harmonic modes at Γ, from force constants by perturbation theory in r²SCAN, in cells with 2% less and more volume, with the shape and atoms relaxed", "program": "The DFT code, with our own scripts for the modes and their slopes", "known_error": "In our only test on a metal, Sb, the slope was nearly twice the measured one, while in 14 insulators without moments, half of 62 measured slopes, all under 10 cm⁻¹ per GPa, were met within 0.4."}, "notes": ["A Grüneisen parameter is −d ln ν/d ln V, and a slope is that times the frequency over the bulk modulus, both at zero pressure and 0 K.", "In our tests on 20 non-magnetic metals in r²SCAN, 1.5 times the k-points along each axis changed the highest line's Grüneisen parameter by 3% or less in 18, and by 10 and 14% in the other two.", "In our tests, two codes' Grüneisen parameters differed by up to 0.15 for lines above 170 cm⁻¹, and mostly by up to 0.4 for those from 90 to 150, and none under 90 was compared.", "The k-points can move a metal's low modes far: in our tests a denser mesh raised one by half in one metal, and made a large imaginary one real in another."], "caution": "Some of these results are doubtful; see the notes after them.", "values": {"highest_mode_slope_cm-1_per_GPa": 7.8, "highest_mode_gruneisen_parameter": 1.59, "least_gruneisen_parameter_of_modes_from_50_cm-1": -0.94, "modes": [{"frequency_cm-1": 174, "symmetry": "Tg", "allowed_in": "Raman", "gruneisen_parameter": -0.32, "slope_cm-1_per_GPa": -0.6}, {"frequency_cm-1": 181, "symmetry": "Tu", "allowed_in": "infrared", "gruneisen_parameter": -0.71, "slope_cm-1_per_GPa": -1.4}, {"frequency_cm-1": 185, "symmetry": "Au", "allowed_in": "neither Raman nor infrared", "gruneisen_parameter": -0.94, "slope_cm-1_per_GPa": -1.9}, {"frequency_cm-1": 387, "symmetry": "Tg", "allowed_in": "Raman", "gruneisen_parameter": 0.89, "slope_cm-1_per_GPa": 3.8}, {"frequency_cm-1": 398, "symmetry": "Tu", "allowed_in": "infrared", "gruneisen_parameter": 1.47, "slope_cm-1_per_GPa": 6.4, "kinetic_energy_and_motion": "stretches Si–Si"}, {"frequency_cm-1": 424, "symmetry": "Ag", "allowed_in": "Raman", "gruneisen_parameter": -0.19, "slope_cm-1_per_GPa": -0.9, "kinetic_energy_and_motion": "stretches Si–Si"}, {"frequency_cm-1": 439, "symmetry": "Tg", "allowed_in": "Raman", "gruneisen_parameter": 0.4, "slope_cm-1_per_GPa": 1.9, "kinetic_energy_and_motion": "stretches Si–Si"}, {"frequency_cm-1": 447, "symmetry": "Eu", "allowed_in": "neither Raman nor infrared", "gruneisen_parameter": 1.77, "slope_cm-1_per_GPa": 8.6, "kinetic_energy_and_motion": "stretches Si–Si"}, {"frequency_cm-1": 452, "symmetry": "Eg", "allowed_in": "Raman", "gruneisen_parameter": 1.59, "slope_cm-1_per_GPa": 7.8, "kinetic_energy_and_motion": "stretches Si–Si"}], "bulk_modulus_GPa": 92}, "measured": ["Measured: bulk modulus 117 GPa (Si-III (bc8), pressure derivative fixed at 5, compression)."], "structure": {"cell": {"a": 6.647}, "sites": [["Si", "16c", 0.1007, 0.1007, 0.1007]], "relaxed_in": "r²SCAN", "starting_structure": "a calculated one from the Materials Project"}, "ground_state": {"method": "r²SCAN", "program": "dft", "energy_above_hull_meV_per_atom": 186, "magnetic_order": "none"}, "notes_on_the_results": {"notes": ["If it's really a metal, free electrons largely hide the infrared lines.", "A separate calculation of its harmonic spectrum, by frozen waves, found no imaginary mode at its own wavevectors.", "The remaining notes are on the crystal's structure and ground state.", "Another structure of this formula, a measured one (COD 4104917) in space group Fd-3m, lies 186 meV per atom below the crystal.", "The ground state's bands, in r²SCAN, touch or overlap only slightly, and that functional can close a real gap."]}, "run_times": {"this_property": ["r²SCAN relaxation in a fixed cell, 3 runs (8 atoms, 9×9×9 k-mesh): from 3 s (2 steps) to 7 s (3 steps) on 16 vCPUs, summing to 16 s.", "r²SCAN DFPT Γ-point phonons with their ground state, 3 runs (8 atoms, 9×9×9 k-mesh): 53 s to 1.7 min each on 16 vCPUs, summing to 4.3 min.", "Together these used 73 vCPU-minutes."]}}